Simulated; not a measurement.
{"formula": "CuAuGa", "space_group": "P4_2/mmc", "property": "optical response and colour of a metal", "method": {"name": "r²SCAN", "program": "dft", "known_error": "In our tests on 21 metals, its reflectance near 633 nm missed the measured one by 4 percentage points in the median, but by 19 to 28 in copper, TiN and AuAl₂, and in an earlier test by 38 in VN."}, "notes": ["The spectrum is that of independent particles, without local fields or spin–orbit coupling. The free electrons' damping isn't calculated, but taken as 0.1 eV. The transitions between bands are smeared by 0.1 eV, and their lifetimes, which would smooth peaks and dips, are left out.", "A reflectance is a flat surface's at normal incidence, and the colour is that of its mirror reflection in daylight. They and ε are means over polarisations. The film is free-standing and has that mean ε, and the sunlight is AM1.5G. The sphere is far smaller than the wavelength, and a value for a range is a mean over photon energy. The dip is the lowest clear local minimum from 390 to 750 nm, and its place is only rough.", "r²SCAN puts the filled d bands of Cu and Au too high, so any transitions from them begin too low, in a true metal by some tenths of an eV.", "The lowest plasmon is taken as the first energy at which ε₁ rises through zero with an ε₂ under 2, or under 5 if that zero is sharp. The strongest peak of energy loss can lie far higher. Over 8 eV ε₁ often grazes zero, so the plasmon can be many eV wide, and another zero could have counted. Its energy hasn't been tested against measurement."], "values": {"unscreened_plasma_energy_of_free_electrons_eV": 6.77, "least_unscreened_plasma_energy_over_polarisations_eV": 6.65, "polarisation_of_plasmon_and_onset": "none, as they are those of the mean ε", "lowest_plasmon_eV": 11.79, "interband_onset_eV": null, "reflectance_percent": {"450 nm": 67, "550 nm": 71, "633 nm": 66, "650 nm": 65}, "permittivity_at_633_nm": {"ε1": -11, "ε2": 24}, "dip_in_reflectance": {"wavelength_nm": 720, "reflectance_percent": 62}, "interband_ε2": {"0.5 eV": 22, "0.75 eV": 32, "1 eV": 35, "1.25 eV": 30, "1.5 eV": 20, "2 eV": 23, "3 eV": 7.8, "5 eV": 4.9}, "plasmonic_quality_−ε1/ε2_at_633_nm": 0.43, "colour_CIELAB": {"L*": 87, "a*": -5, "b*": 1, "C*": 5}, "sunlight_absorbed_by_an_opaque_piece_percent": 29, "daylight_through_a_10_nm_film_percent": 19, "width_of_hyperbolic_range_eV": 0.0, "absorption_of_a_small_sphere_in_water_um2_per_um3": {"400 to 700 nm": 17, "700 to 1350 nm": 4.8}, "mean_interband_ε2_from_800_to_2500_nm": 29}, "structure": {"cell": {"a": 4.428, "c": 5.255}, "sites": [["Cu", "2e", 0, 0, 0.25], ["Au", "2c", 0, 0.5, 0], ["Ga", "2d", 0, 0.5, 0.5]], "relaxed_in": "r²SCAN", "starting_structure": "a calculated one from the Alexandria database"}, "ground_state": {"method": "r²SCAN", "program": "dft", "energy_above_hull_meV_per_atom": 79, "magnetic_order": "none"}, "notes_on_the_results": {"notes": ["The free electrons' plasma energy is 6.77 eV (6.8 across c and 6.7 along c). With the transitions between bands, the lowest plasmon lies at 11.79 eV, where the mean ε₁ rises through zero and ε₂, with the free electrons' part, is 1.6.", "Up to 8 eV, the mean ε₂ of the transitions between bands has local peaks of 35 at 1.0 eV and 24 at 1.9 eV. It is already over 1 at 0.3 eV, the lowest energy that is looked at, so no onset is given. A clear window, in which it stays under 1 just above the plasmon, is looked for only where the plasmon lies under 5 eV.", "At 633 nm, by axis, ε is −6.9 + 26i across c and −18 + 22i along c. Depending on the polarisation, it reflects 63% across c and 73% along c, a contrast of 10 points.", "The absorption of a small sphere of it in water has no strong, clear peak between 0.5 and 5 eV, but rises to 92 μm² per μm³ by 5 eV. The sphere's plasmon needs ε₁ near −3.5 and a small ε₂."]}, "run_times": {"this_property": ["r²SCAN single point with independent-particle optics (6 atoms, 588 k-points, 294-point k-mesh for the optics, 85 bands, k·p interpolation between the k-points): 27 s on 4 vCPUs (AMD EPYC)."]}}